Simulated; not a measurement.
{"formula": "Ag12Zn3Al", "space_group": "P4/mmm", "property": "plasma frequency and Fermi velocity", "method": {"name": "r²SCAN", "program": "The DFT code and BoltzTraP2 26.3.1", "known_error": "In our tests on 28 metals, its plasma frequencies missed the measured ones by 13% in the median and were mostly too high, most of all in the magnets Fe and FeSn, at 1.7 and 2.6 times the measured."}, "notes": ["BoltzTraP2 interpolated the bands from 3570 irreducible k-points. The sums over the Fermi surface are at 300 K, without spin–orbit coupling. The plasma frequency is Drude's, unscreened. All electrons are taken to have one mean free path λ, which isn't calculated. Correlations that make electrons heavier are left out."], "values": {"plasma_frequency_eV": 7.52, "rms_fermi_velocity_1e5_m_per_s": 11.5, "resistivity_times_mean_free_path_1e-16_ohm_m2": 10.4, "lowest_plasma_frequency_eV": 7.31, "highest_plasma_frequency_eV": 7.62, "resistivity_times_mean_free_path_along_best_axis_1e-16_ohm_m2": 10.0, "resistivity_times_mean_free_path_along_worst_axis_1e-16_ohm_m2": 11.3}, "structure": {"cell": {"a": 4.048, "c": 16.137}, "sites": [["Ag", "1a", 0, 0, 0], ["Ag", "1b", 0, 0, 0.5], ["Ag", "2g", 0, 0, 0.2491], ["Ag", "4i", 0, 0.5, 0.1245], ["Ag", "4i", 0, 0.5, 0.3747], ["Zn", "1c", 0.5, 0.5, 0], ["Zn", "2h", 0.5, 0.5, 0.2491], ["Al", "1d", 0.5, 0.5, 0.5]], "relaxed_in": "r²SCAN", "starting_structure": "a calculated one from the Alexandria database"}, "ground_state": {"method": "r²SCAN", "program": "dft", "energy_above_hull_meV_per_atom": 26, "magnetic_order": "none"}, "notes_on_the_results": {"notes": ["The plasma frequency is 7.62 eV in the ab plane and 7.31 along c, with a root mean square of 7.52. On their own k-mesh, these sums have 0.27 states per eV and atom at the Fermi level.", "The resistivity times λ is 10.0 × 10⁻¹⁶ Ω m² in the ab plane and 11.3 along c, with a harmonic mean of 10.4."]}, "run_times": {"this_property": ["r²SCAN single point with band energies, 19 runs (16 atoms, 196 k-points): from 20 s (bands at 90 k-points) to 75 s (bands at 320 k-points) on 16 vCPUs (Intel Xeon), summing to 15 min.", "BoltzTraP2, band interpolation and Boltzmann transport, 5 runs (16 atoms, 10 bands): from 16 s (40 irreducible k-points) to 28 s (1,309 irreducible k-points) on 4 vCPUs (Intel Xeon), summing to 1.8 min.", "BoltzTraP2, band interpolation and Boltzmann transport (16 atoms, 10 bands, 3,570 irreducible k-points): 79 s on 32 vCPUs (AMD EPYC).", "Together these used 4.9 vCPU-hours."]}}